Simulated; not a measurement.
{"formula": "Sc8P3NS4", "space_group": "R-3m", "property": "optical response and colour of a metal", "method": {"name": "r²SCAN", "program": "dft", "known_error": "In our tests on 21 metals, its reflectance near 633 nm missed the measured one by 4 percentage points in the median, but by 19 to 28 in copper, TiN and AuAl₂, and in an earlier test by 38 in VN."}, "notes": ["The spectrum is that of independent particles, without local fields or spin–orbit coupling. The free electrons' damping isn't calculated, but taken as 0.1 eV. The transitions between bands are smeared by 0.1 eV, and their lifetimes, which would smooth peaks and dips, are left out.", "A reflectance is a flat surface's at normal incidence, and the colour is that of its mirror reflection in daylight. They and ε are means over polarisations. The film is free-standing and has that mean ε, and the sunlight is AM1.5G. The sphere is far smaller than the wavelength, and a value for a range is a mean over photon energy. The dip is the lowest clear local minimum from 390 to 750 nm, and its place is only rough.", "The lowest plasmon is taken as the first energy at which ε₁ rises through zero with an ε₂ under 2, or under 5 if that zero is sharp. The strongest peak of energy loss can lie far higher. Over 8 eV ε₁ often grazes zero, so the plasmon can be many eV wide, and another zero could have counted. Its energy hasn't been tested against measurement."], "structure": {"cell": {"a": 7.297, "c": 18.067}, "sites": [["Sc", "6c", 0, 0, 0.247], ["Sc", "18h", 0.1551, 0.8449, 0.5748], ["P", "9d", 0.5, 0, 0.5], ["N", "3b", 0, 0, 0.5], ["S", "3a", 0, 0, 0], ["S", "9e", 0.5, 0, 0]], "relaxed_in": "r²SCAN", "starting_structure": "a calculated one from the Alexandria database"}, "values": {"unscreened_plasma_energy_of_free_electrons_eV": 3.78, "least_unscreened_plasma_energy_over_polarisations_eV": 3.38, "polarisation_of_plasmon_and_onset": "across c", "lowest_plasmon_eV": 18.57, "interband_onset_eV": null, "reflectance_percent": {"450 nm": 29, "550 nm": 25, "633 nm": 19, "650 nm": 17}, "permittivity_at_633_nm": {"ε1": 4.2, "ε2": 3.4}, "dip_in_reflectance": {"wavelength_nm": 670, "reflectance_percent": 16}, "interband_ε2": {"0.5 eV": 20, "0.75 eV": 11, "1 eV": 6.4, "1.25 eV": 4.9, "1.5 eV": 3.6, "2 eV": 3.6, "3 eV": 6.7, "5 eV": 7.8}, "colour_CIELAB": {"L*": 56, "a*": -3, "b*": -8, "C*": 8}, "sunlight_absorbed_by_an_opaque_piece_percent": 57, "daylight_through_a_10_nm_film_percent": 60, "width_of_hyperbolic_range_eV": 0.0, "absorption_of_a_small_sphere_in_water_um2_per_um3": {"400 to 700 nm": 13, "700 to 1350 nm": 20}, "mean_interband_ε2_from_800_to_2500_nm": 7.8}, "ground_state": {"method": "r²SCAN", "program": "dft", "energy_above_hull_meV_per_atom": 70, "magnetic_order": "none"}, "notes_on_the_results": {"notes": ["The free electrons' plasma energy is 3.78 eV (4.0 across c and 3.4 along c). The plasmon is given for light polarised across c, where the crystal conducts best. That polarisation's ε₁ first rises through zero at 1.68 eV, but with an ε₂ of 3.0 that is too damped to count as a plasmon. With such a loss a zero counts only if its width is under a fifth of its energy, and this one's width is 0.46 eV. The lowest zero that is sharp, or has little loss, is the plasmon at 18.57 eV.", "Up to 8 eV, the mean ε₂ of the transitions between bands has a local peak of 8.8 at 4.4 eV. For light polarised across c, the ε₂ of the transitions between bands is already over 1 at 0.3 eV, the lowest energy that is looked at, so no onset is given. A clear window, in which it stays under 1 just above the plasmon, is looked for only where the plasmon lies under 5 eV.", "At 633 nm, depending on the polarisation, it reflects 17% across c and 22% along c, a contrast of 5 points.", "Between 0.5 and 5 eV, a small sphere of it in water absorbs with its most prominent peak at 1.45 eV, where its cross-section for each volume is 37 μm² per μm³ and ε is −3.3 + 3.5i for the polarisation that absorbs most. The sphere's plasmon needs ε₁ near −3.5 and a small ε₂.", "From 6.42 eV to 7.38 eV, ε₁ is negative for one polarisation and positive for another, and that is the widest of several such stretches. But to count as hyperbolic it has to be larger in size than ε₂ in both, and no such range is 0.05 eV wide. Within that stretch it comes nearest at 7.25 eV, where ε is −0.53 + 5.7i across c and 0.60 + 6.7i along c."]}, "run_times": {"this_property": ["r²SCAN single point with independent-particle optics (16 atoms, 6×6×6 k-mesh, 189 bands, k·p interpolation between the k-points): 2.0 min on 4 vCPUs (AMD EPYC)."]}}